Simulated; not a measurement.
{"material": "amorphous SiO₂/largely crystalline HfO₂ with an oxide layer of 50% Ce and 50% Cs, at 3.6×10¹⁴ cations/cm²", "family": "thinner and thicker dipole layers between amorphous silica and largely crystalline hafnia", "design": {"dopant": "Ce", "codopant": "Cs", "share": 50, "cations": 4}, "added_cations_1e14_per_cm2": {"Ce": 1.81, "Cs": 1.81}, "method": "Learned potentials made this structure. NEP89 quenched the two films, and PET-MAD relaxed them, and then, with every mass set to 25 u, melted the middle of the stack at 5000 K, held it at 3200 K for 4.5 ps, cooled it to 1400 K in 9 ps and then to 100 K, and relaxed it. r²SCAN at 500 eV (PAW, Γ point, dipole correction) then relaxed it for up to 12 steps, towards 0.12 eV/Å. Atoms tagged 0 stayed where the potentials put them, and those tagged 2 moved as one body. The undoped stacks' and crystalline oxides' values were calculated beforehand in the DFT code, with the same PAW files. A threshold shift is the vacuum step of a blank, which is the same stack with a layer of HfO₂, less this stack's. The blank's layer has as many cations as this one. What HSE06 adds to the blank is taken from a blank with eight. No cell was tested for whether bonds still join the silica to the hafnia.", "check_against_measurements": "At this dose the method failed its check. With La, Al and Y, mean shifts from the blank were 0.165 V off, where predicting no shift gives 0.166, though the three came out in the measured order. From the stack with no layer, which wasn't the check's zero, they were 0.05 V off. The measured values were interpolated or scaled from other doses, and the other elements and quantities are unchecked at this one. No measured shift was compared for Ce. No measured shift was compared for Cs.", "limits": "There is no silicon channel, gate metal or fixed charge, and the layer was put at the interface by hand. The potentials have no explicit long-range electrostatics. PET-MAD's energies favour large dipoles more than r²SCAN's do, so it probably exaggerates differences between layers. The slab's free faces can set its gap. The melt's height is fixed by an assumed volume for each oxide, which the added thickness mostly repeats.", "note": "This is one small glass. Its step scatters from glass to glass by 0.6 to 1.2 V, depending on the layer, so only the mean of many is a prediction. A state's shares are as the DFT code divides it among the atoms, and another division would give other shares.", "zero_of_the_shifts": "The blank only adds HfO₂ to HfO₂, which should shift nothing, yet its vacuum step lies 0.21 ± 0.05 V from that of the stack with no layer, for an unknown cause. So the zero of these shifts is unsure by about that much, and those from the blank were mostly more negative than the measured ones.", "threshold_shift_of_all_cells_V": {"mean": -0.886, "standard_error": 0.075, "cells": 119, "mean_from_the_stack_with_no_layer": -0.658}, "left_out_of_the_mean_because": "the gap was under 0.2 eV", "r2SCAN": {"vacuum_step_hafnia_less_silica_eV": -1.078, "slab_gap_eV": 0.055, "highest_filled_state_shares": {"O": 0.94, "Si": 0.06, "Hf": 0.0, "Ce": 0.0, "Cs": 0.0}, "lowest_empty_state_shares": {"O": 0.03, "Si": 0.0, "Hf": 0.0, "Ce": 0.97, "Cs": 0.0}, "threshold_shift_V": -0.914, "largest_force_left_eV_per_angstrom": 0.11, "dopants": {"Ce": {"effective_coordination_number": 2.88, "oxygen_bond_angstrom": 2.068, "share_of_its_oxygens_on_Si": 0.43, "share_of_its_oxygens_on_Hf": 0.43}, "Cs": {"effective_coordination_number": 7.94, "oxygen_bond_angstrom": 3.218, "share_of_its_oxygens_on_Si": 0.63, "share_of_its_oxygens_on_Hf": 0.53}}, "Si_O_Si_bridges": 40, "oxygens_on_one_Si": 15, "O_O_bonds": 0}, "structure_from_the_learned_potentials": {"cell_angstrom": [10.5, 10.5, 28.0], "elements": "O O O Si O Si O Si O O O Si Si O Si O Si O O Si O O O Si Si O O O Si Si O Si O Si O Si O Si O Si O O Si O Si O O O O Si O O O O O O O O O O Si O Si O Si O O O O O Si O Hf Hf O Hf O O O O O O Hf O Hf Hf O Hf O Hf O O O O O Hf Hf Hf O O Hf O Hf O O O O Hf Hf O O O Hf O O O Hf O O Hf O O O Hf O O O O O O Hf O Hf O O O Hf O O Hf O O Hf O Ce Cs O O O Ce O Cs O", "tags": "111010011010001111101001000000111001010101100100101101010011110010001110222112122122121111221112111212121121212122121122212221212111212212121221111111111", "positions_angstrom": [[2.963, 5.594, 9.823], [4.073, 1.368, 12.161], [4.612, 0.684, 9.764], [3.048, 6.274, 8.338], [7.956, 5.546, 12.404], [3.704, 4.766, 5.873], [3.866, 1.414, 7.384], [4.985, 1.815, 10.932], [2.115, 9.823, 9.977], [5.513, 8.206, 5.258], [2.529, 6.816, 13.488], [8.765, 9.824, 6.191], [5.03, 0.634, 8.2], [2.208, 0.648, 5.435], [9.63, 9.366, 11.267], [10.019, 5.372, 11.286], [5.62, 7.975, 8.519], [7.146, 10.488, 15.011], [8.062, 4.419, 9.827], [8.962, 6.721, 6.382], [1.288, 4.594, 14.235], [8.94, 5.704, 7.662], [10.147, 10.12, 5.347], [9.319, 6.548, 12.204], [7.987, 1.631, 8.178], [7.657, 6.452, 5.412], [0.04, 3.918, 8.819], [5.44, 9.821, 7.309], [5.764, 9.775, 5.702], [8.961, 4.293, 8.459], [0.44, 9.359, 12.256], [8.123, 1.543, 11.207], [1.692, 2.714, 7.216], [3.611, 1.467, 5.783], [2.461, 5.691, 5.27], [2.637, 5.162, 13.562], [8.666, 0.412, 7.381], [8.671, 4.425, 11.324], [1.766, 6.825, 7.517], [0.881, 10.177, 9.007], [6.324, 6.992, 7.456], [6.593, 3.472, 14.408], [3.217, 4.169, 10.579], [6.371, 1.542, 8.251], [6.106, 6.777, 5.85], [8.71, 0.138, 11.786], [8.414, 3.063, 7.529], [5.112, 5.533, 5.447], [10.05, 9.483, 9.714], [1.471, 6.856, 5.908], [6.299, 8.655, 9.704], [8.535, 1.596, 9.677], [4.819, 0.511, 5.107], [7.252, 5.953, 17.232], [8.879, 8.308, 6.787], [4.668, 3.371, 10.476], [3.632, 4.993, 7.494], [3.628, 3.132, 5.461], [8.869, 7.943, 11.521], [0.66, 1.283, 9.276], [7.549, 9.104, 15.782], [3.018, 4.503, 12.156], [1.202, 9.896, 5.853], [1.726, 8.403, 5.374], [3.763, 5.736, 16.06], [1.096, 9.805, 7.458], [4.09, 7.516, 8.537], [7.354, 10.024, 5.374], [10.222, 6.841, 13.477], [2.167, 3.053, 10.035], [1.178, 2.761, 8.662], [10.402, 6.494, 5.64], [4.118, 9.428, 22.459], [9.375, 9.423, 22.471], [5.265, 0.675, 22.893], [0.07, 8.155, 17.508], [1.501, 1.99, 16.784], [0.339, 2.423, 21.075], [7.578, 7.789, 14.857], [5.59, 5.927, 21.074], [5.261, 4.178, 22.889], [3.94, 10.451, 17.546], [4.114, 5.925, 22.459], [8.121, 2.423, 20.888], [2.812, 9.472, 18.764], [1.456, 0.675, 21.357], [7.097, 4.245, 19.29], [0.68, 2.318, 18.544], [8.707, 2.915, 11.913], [8.587, 5.627, 18.734], [0.342, 9.425, 21.076], [8.116, 5.927, 20.888], [1.646, 0.678, 19.298], [1.643, 4.215, 19.152], [0.935, 1.899, 12.674], [1.451, 7.674, 21.353], [5.627, 7.137, 17.704], [2.74, 0.574, 16.093], [9.214, 7.836, 18.952], [2.825, 0.68, 22.832], [1.324, 8.377, 13.794], [0.018, 7.67, 22.887], [2.607, 5.914, 18.707], [5.261, 7.676, 22.89], [4.896, 6.882, 15.764], [6.967, 0.608, 19.257], [8.079, 0.676, 22.85], [6.161, 1.78, 15.338], [4.116, 2.425, 22.461], [1.469, 7.628, 19.091], [2.864, 5.922, 20.87], [2.3, 9.959, 14.408], [1.452, 4.173, 21.354], [2.87, 9.436, 20.872], [6.964, 2.33, 16.981], [5.596, 9.428, 21.08], [7.903, 2.417, 18.721], [6.529, 1.604, 11.402], [2.821, 4.176, 22.828], [9.373, 2.421, 22.471], [0.336, 5.922, 21.071], [0.442, 7.88, 15.496], [8.076, 7.676, 22.845], [6.706, 4.176, 21.37], [0.018, 4.172, 22.889], [4.293, 5.285, 17.579], [2.868, 2.423, 20.871], [9.521, 1.214, 18.42], [2.822, 7.677, 22.822], [8.885, 9.321, 16.798], [7.842, 9.359, 18.74], [6.714, 7.758, 19.297], [9.37, 5.921, 22.47], [9.011, 4.869, 15.142], [8.075, 4.174, 22.844], [8.125, 9.433, 20.889], [0.199, 5.824, 15.35], [0.022, 0.672, 22.892], [2.219, 6.055, 16.533], [6.71, 0.676, 21.374], [3.932, 7.658, 18.647], [5.595, 2.425, 21.081], [6.706, 7.676, 21.371], [1.541, 9.532, 17.21], [7.066, 5.463, 14.901], [5.656, 8.895, 12.467], [4.252, 1.581, 15.345], [3.812, 4.849, 14.699], [6.498, 8.911, 17.07], [1.991, 0.862, 11.583], [10.186, 6.142, 17.321], [9.717, 1.95, 14.847], [9.511, 3.802, 18.512]]}, "structure_after_r2SCAN": {"cell_angstrom": [10.5, 10.5, 28.0], "elements": "O O O Si O Si O Si O O O Si Si O Si O Si O O Si O O O Si Si O O O Si Si O Si O Si O Si O Si O Si O O Si O Si O O O O Si O O O O O O O O O O Si O Si O Si O O O O O Si O Hf Hf O Hf O O O O O O Hf O Hf Hf O Hf O Hf O O O O O Hf Hf Hf O O Hf O Hf O O O O Hf Hf O O O Hf O O O Hf O O Hf O O O Hf O O O O O O Hf O Hf O O O Hf O O Hf O O Hf O Ce Cs O O O Ce O Cs O", "tags": "111010011010001111101001000000111001010101100100101101010011110010001110222112122122121111221112111212121121212122121122212221212111212212121221111111111", "positions_angstrom": [[2.944, 5.595, 9.821], [3.979, 1.384, 12.144], [4.587, 0.677, 9.752], [3.048, 6.274, 8.338], [7.819, 5.572, 12.327], [3.704, 4.766, 5.873], [3.866, 1.414, 7.384], [4.905, 1.816, 10.924], [2.062, 9.832, 10.013], [5.513, 8.206, 5.258], [2.359, 6.79, 13.42], [8.765, 9.824, 6.191], [5.03, 0.634, 8.2], [2.208, 0.648, 5.435], [9.534, 9.368, 11.211], [9.929, 5.357, 11.297], [5.616, 7.988, 8.504], [6.846, 10.557, 14.889], [8.021, 4.412, 9.796], [8.962, 6.721, 6.382], [1.065, 4.598, 14.156], [8.94, 5.704, 7.662], [10.147, 10.12, 5.347], [9.186, 6.565, 12.139], [7.987, 1.631, 8.178], [7.657, 6.452, 5.412], [0.04, 3.918, 8.819], [5.44, 9.821, 7.309], [5.764, 9.775, 5.702], [8.961, 4.293, 8.459], [0.321, 9.354, 12.216], [8.038, 1.539, 11.197], [1.684, 2.743, 7.185], [3.611, 1.467, 5.783], [2.461, 5.691, 5.27], [2.44, 5.134, 13.515], [8.666, 0.412, 7.381], [8.572, 4.423, 11.313], [1.766, 6.825, 7.517], [0.865, 10.181, 9.007], [6.324, 6.992, 7.456], [6.362, 3.567, 14.313], [3.166, 4.158, 10.564], [6.371, 1.542, 8.251], [6.106, 6.777, 5.85], [8.596, 0.114, 11.755], [8.414, 3.063, 7.529], [5.112, 5.533, 5.447], [9.998, 9.516, 9.675], [1.471, 6.856, 5.908], [6.31, 8.674, 9.676], [8.511, 1.609, 9.686], [4.819, 0.511, 5.107], [7.013, 6.052, 17.116], [8.879, 8.308, 6.787], [4.626, 3.383, 10.475], [3.632, 4.993, 7.494], [3.628, 3.132, 5.461], [8.77, 7.938, 11.404], [0.629, 1.289, 9.225], [7.27, 9.178, 15.657], [2.893, 4.462, 12.134], [1.202, 9.896, 5.853], [1.726, 8.403, 5.374], [3.538, 5.732, 16.0], [1.096, 9.805, 7.458], [4.09, 7.516, 8.537], [7.354, 10.024, 5.374], [10.03, 6.889, 13.444], [2.146, 3.037, 9.997], [1.164, 2.755, 8.628], [10.402, 6.494, 5.64], [3.843, 9.516, 22.348], [9.1, 9.511, 22.36], [4.99, 0.763, 22.782], [-0.197, 8.248, 17.399], [1.233, 2.075, 16.688], [0.064, 2.511, 20.963], [7.314, 7.866, 14.722], [5.315, 6.015, 20.963], [4.986, 4.265, 22.777], [3.678, 10.526, 17.445], [3.839, 6.012, 22.347], [7.846, 2.511, 20.777], [2.536, 9.555, 18.652], [1.181, 0.763, 21.245], [6.826, 4.342, 19.164], [0.41, 2.394, 18.444], [8.576, 2.924, 11.92], [8.336, 5.705, 18.636], [0.067, 9.512, 20.965], [7.841, 6.014, 20.776], [1.368, 0.76, 19.192], [1.364, 4.298, 19.047], [0.659, 1.858, 12.632], [1.176, 7.761, 21.241], [5.362, 7.214, 17.615], [2.492, 0.662, 16.001], [8.94, 7.941, 18.842], [2.55, 0.767, 22.721], [1.194, 8.384, 13.738], [-0.257, 7.757, 22.775], [2.332, 5.991, 18.61], [4.986, 7.763, 22.778], [4.655, 6.886, 15.669], [6.696, 0.694, 19.144], [7.804, 0.763, 22.738], [5.88, 1.862, 15.21], [3.84, 2.512, 22.35], [1.197, 7.715, 18.981], [2.589, 6.009, 20.758], [2.153, 9.98, 14.331], [1.177, 4.261, 21.243], [2.595, 9.524, 20.76], [6.686, 2.389, 16.854], [5.321, 9.516, 20.968], [7.622, 2.5, 18.607], [6.447, 1.59, 11.389], [2.546, 4.264, 22.716], [9.098, 2.508, 22.36], [0.061, 6.01, 20.96], [0.302, 7.914, 15.432], [7.801, 7.763, 22.733], [6.431, 4.263, 21.259], [-0.257, 4.26, 22.778], [4.058, 5.338, 17.532], [2.593, 2.51, 20.759], [9.239, 1.299, 18.301], [2.547, 7.765, 22.71], [8.611, 9.393, 16.652], [7.567, 9.456, 18.617], [6.432, 7.858, 19.186], [9.095, 6.009, 22.359], [8.787, 4.937, 15.098], [7.8, 4.262, 22.733], [7.85, 9.52, 20.777], [0.008, 5.86, 15.281], [-0.253, 0.76, 22.78], [1.988, 6.055, 16.439], [6.435, 0.764, 21.262], [3.653, 7.737, 18.518], [5.32, 2.513, 20.969], [6.43, 7.764, 21.26], [1.258, 9.642, 17.11], [6.85, 5.547, 14.829], [5.407, 8.961, 12.347], [3.973, 1.728, 15.271], [3.589, 4.806, 14.673], [6.221, 8.969, 16.937], [1.86, 0.931, 11.603], [9.949, 6.228, 17.243], [9.44, 1.982, 14.816], [9.239, 3.886, 18.412]]}, "run_times": ["melt and quench of 2 cells with the learned potential PET-MAD, 64 runs (153 atoms): 3,071 to 5,132 s each on 4 vCPUs (AMD EPYC, Intel Xeon).", "r²SCAN relaxation, 125 runs (153 atoms): 310 to 4,930 s each on 16 vCPUs (AMD EPYC, Intel Xeon).", "HSE06 single point, 4 runs (153 atoms): 398 to 984 s each on 16 vCPUs (AMD EPYC, Intel Xeon).", "r²SCAN relaxation, with no result as it passed its time limit: 21,604 s on 16 vCPUs (AMD EPYC)."]}